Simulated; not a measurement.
{"formula": "PuCo2Si2", "space_group": "I4/mmm", "property": "orbital make-up of the electronic states", "method": {"name": "r²SCAN, with Löwdin's projections of the states", "program": "our DFT code", "known_error": "In our tests on 61 crystals, our DFT code and VASP agreed within 0.05 eV on a centre and 1 point on a share nine times in ten, but another choice of orbitals often changes a share by 10 to 60% of itself, and typically moves a centre by 0.1 eV, or by 0.3 for an early metal's d and 0.7 for a metal's p."}, "notes": ["Our DFT code projects the states on free atoms' orbitals, made orthogonal by Löwdin's method, and our own script averages over energy, so counts and shares are approximate.", "A shell's centre is the mean energy of the middle 80% of its filled states, over all its element's atoms, and its marks are the means around their 10% and 90% points. Its count includes its share of the bonds, so a formally empty shell has one too.", "Energies are from the Fermi level, and states are counted down to −12 eV, or −17 for Pu 6d and Si 3p. A shell may have gaps between its marks, so its centre is a mean and needn't be a level. Weight in a distant band can pull a mark far out, and the centre too.", "In reality the 5f states of Pu are much changed by spin–orbit coupling and by correlation, which are left out, so their figures are only a rough guide.", "Densities of states are of both spins, and are converged to about 5%, except beside narrow peaks and in dips. Those at the Fermi level are averaged over about 0.1 eV, so beside a steep edge they take in its tail.", "The rest of the states lies in shells that aren't named, such as most elements' outer s, or in no orbital, as between the atoms. Most metals' empty p shells aren't projected on, so their neighbours' counts and shares take in part of that weight.", "The d shell of Pu is wide enough to take in part of the neighbours' states, so its weight in the filled states and at the Fermi level can be too high.", "The remaining notes are on the crystal's structure and ground state.", "A partly filled 5f shell has several states in r²SCAN, and a calculation can end in one that is up to 0.1 eV per atom above the lowest, with another gap and another ranking of the magnetic orders. In our tests, r²SCAN's volumes for metals with moments on plutonium ran from 6% too small to 10% too large.", "The ground state's moments on plutonium are the spins alone, without the orbital moments that spin–orbit coupling brings. The real moments on plutonium, and their order, may be quite different, and in many such metals they vanish.", "DFT can miss strong correlation in the 5f bands of plutonium, so the real states at the Fermi level may be quite different.", "r²SCAN can give a metal moments that are too large, or that the real one lacks, and can choose the wrong order."], "caution": "The crystal's structure or ground state is in some doubt; see the notes after the results.", "values": {"filled_shells": {"Pu 6d": {"electrons_per_atom": 2.8, "centre_eV": -3.65, "lower_mark_eV": -8.9, "upper_mark_eV": -0.6}, "Pu 5f": {"electrons_per_atom": 5.3, "centre_eV": -1.08, "lower_mark_eV": -2.3, "upper_mark_eV": -0.4}, "Co 3d": {"electrons_per_atom": 8.0, "centre_eV": -2.08, "lower_mark_eV": -3.8, "upper_mark_eV": -0.9}, "Si 3p": {"electrons_per_atom": 2.7, "centre_eV": -3.54, "lower_mark_eV": -6.0, "upper_mark_eV": -1.4}}, "states_at_the_fermi_level_per_eV_per_atom": 0.28, "mean_states_per_eV_per_atom_in_ranges_from_the_fermi_level": {"−1.5 to 0 eV": 1.48, "−0.3 to 0 eV": 0.46, "0 to 0.3 eV": 0.85, "0 to 1.5 eV": 0.8}, "shares_at_the_fermi_level_percent": {"Pu 5f": 50, "Co 3d": 25, "Pu 6d": 14, "Si 3p": 8, "the rest": 3}, "states_at_the_fermi_level_per_eV_per_atom_of_its_element": {"Pu 6d": 0.2, "Pu 5f": 0.7, "Co 3d": 0.17, "Si 3p": 0.056}}, "structure": {"cell": {"a": 3.834, "c": 9.977}, "sites": [["Pu", "2a", 0, 0, 0], ["Co", "4d", 0, 0.5, 0.25], ["Si", "4e", 0, 0, 0.3688]], "relaxed_in": "r²SCAN", "starting_structure": "a calculated one from the Materials Project"}, "ground_state": {"method": "r²SCAN", "program": "our DFT code", "energy_above_hull_meV_per_atom": 0, "magnetic_order": "antiferromagnetic"}, "notes_on_the_results": {"notes": ["Within 1.5 eV of the Fermi level the density of states, per eV and atom and averaged over about 0.1 eV, is highest (2.64) at −1.30 eV. It stays above half of that from −2.12 to −0.83 eV. Within 1.5 eV of the Fermi level it is lowest (0.24) at −0.05 eV.", "The remaining notes are on the crystal's structure and ground state.", "Learned potentials relaxed some other structures of this formula and put them higher, and DFT didn't calculate them, so one may still be lower."]}, "run_times": {"this_property": ["Our DFT code, r²SCAN single point with density of states (10 atoms, 324 k-points, 2,023-point k-mesh for the density of states, spin-polarised): 28 s on 16 vCPUs (AMD EPYC)."]}}